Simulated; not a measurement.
{"formula": "C12H21NO", "space_group": "P2_1", "property": "refractive index and optical absorption", "method": {"name": "r²SCAN+rVV10 by independent particles, moved to HSE06's gap, without excitons, local fields, phonons or spin–orbit coupling", "program": "dft", "known_error": "In our tests on three crystals of molecules or rare-gas atoms the refractive index was 6 to 9% too high, partly because their relaxed cells are denser than the measured ones."}, "notes": ["The onsets rest on HSE06's gap, which is too narrow in such crystals, and leave out excitons, which lower a real edge and so take back much of that error, or reverse it. In our two tests, that gap lay 0.3 and 0.4 eV above the measured edge of absorption.", "Coordinates of k are in the reciprocal axes of the conventional cell.", "The remaining notes are on the crystal's structure and ground state.", "In a crystal of molecules, the gap in r²SCAN+rVV10 was typically 35 to 45% narrower than by G₀W₀ in our tests."], "structure": {"cell": {"a": 6.193, "b": 10.384, "c": 8.465, "beta": 102.46}, "sites": [["C", "2a", 0.0251, 0, 0.4093], ["C", "2a", 0.0479, 0.5078, 0.7718], ["C", "2a", 0.1304, 0.4375, 0.5012], ["C", "2a", 0.1366, 0.6254, 0.0921], ["C", "2a", 0.2201, 0.0458, 0.4882], ["C", "2a", 0.2188, 0.7338, 0.7679], ["C", "2a", 0.2485, 0.5952, 0.827], ["C", "2a", 0.2568, 0.6878, 0.2483], ["C", "2a", 0.4045, 0.7862, 0.1878], ["C", "2a", 0.3874, 0.3087, 0.1977], ["C", "2a", 0.4097, 0.8067, 0.8765], ["C", "2a", 0.4591, 0.7235, 0.0372], ["H", "2a", 0.0096, 0.6918, 0.0267], ["H", "2a", 0.089, 0.043, 0.1774], ["H", "2a", 0.071, 0.4478, 0.3711], ["H", "2a", 0.0545, 0.5348, 0.1082], ["H", "2a", 0.062, 0.7719, 0.7874], ["H", "2a", 0.0902, 0.4111, 0.822], ["H", "2a", 0.1471, 0.3344, 0.5289], ["H", "2a", 0.1447, 0.7313, 0.3167], ["H", "2a", 0.2191, 0.745, 0.6396], ["H", "2a", 0.2691, 0.039, 0.6191], ["H", "2a", 0.249, 0.356, 0.1164], ["H", "2a", 0.2968, 0.4786, 0.5349], ["H", "2a", 0.3142, 0.8755, 0.1526], ["H", "2a", 0.335, 0.0901, 0.4243], ["H", "2a", 0.3566, 0.6157, 0.325], ["H", "2a", 0.3351, 0.2111, 0.2193], ["H", "2a", 0.3902, 0.5527, 0.787], ["H", "2a", 0.3678, 0.1923, 0.9396], ["H", "2a", 0.4236, 0.3606, 0.3126], ["H", "2a", 0.4769, 0.9892, 0.9295], ["H", "2a", 0.4474, 0.3094, 0.7214], ["O", "2a", 0.3416, 0.9345, 0.8981], ["N", "2a", 0.3166, 0.6059, 0.0052]], "relaxed_in": "r²SCAN+rVV10", "starting_structure": "a measured one from the Crystallography Open Database"}, "values": {"refractive_index_at_long_wavelengths": 1.62, "electronic_permittivity": 2.64, "refractive_index_at_589_nm": 1.64, "refractive_index_at_589_nm_by_polarisation": {"at 18° from c": 1.62, "along b": 1.62, "at 30° from a": 1.68}, "birefringence_at_long_wavelengths": 0.056, "birefringence_at_589_nm": 0.063, "abbe_number": 57, "onset_of_direct_absorption_at_1_per_μm_eV": 5.61, "onset_above_band_gap_eV": 0.29, "onset_of_direct_absorption_at_10_per_μm_eV": 6.43, "direct_absorption_at_589_nm_per_μm": 0, "efficiency_of_an_ideal_solar_cell_0.5_μm_thick_by_direct_absorption_percent": 0.0}, "ground_state": {"method": "r²SCAN+rVV10", "program": "dft", "energy_above_hull_meV_per_atom": 119, "magnetic_order": "none"}, "notes_on_the_results": {"notes": ["Every transition is moved up by 1.15 eV, which makes the least direct gap 5.51 eV, as in HSE06. The band gap in HSE06 is 5.32 eV, and without phonons nothing is absorbed between the two.", "The transition across r²SCAN+rVV10's least direct gap, at a point near k = (0.33, 0, −0.11), is weak: its Kane energy 2|p|²/m is 0.01 eV, as a mean over polarisations. The first transition at that point whose mean Kane energy is 1 eV or more lies 0.99 eV higher.", "Some polarisation reaches 1 per μm at 5.59 eV, and at 6.61 eV all of them do, a spread of 1.01 eV. The first polarisation lies at 47° from c and the last at 20° from c, 67° apart. In between, the strongest absorption falls back to 0.84 per μm, at 6.12 eV.", "Up to 13 eV, the mean ε₂, smoothed by 0.1 eV, has a peak of 2.2 at 6.6 eV.", "The remaining notes are on the crystal's structure and ground state.", "Its volume ends 7% smaller than in the measured structure from which it began. The calculation leaves out thermal and zero-point expansion."]}, "run_times": {"this_property": ["HSE06 single point with band energies (70 atoms, 12 k-points, bands at 7 k-points): 62 s on 16 vCPUs (Intel Xeon).", "r²SCAN+rVV10 single point with independent-particle optics (70 atoms, 36 k-points, 18-point k-mesh for the optics, 226 bands, k·p interpolation between the k-points): 92 s on 16 vCPUs (Intel Xeon).", "r²SCAN+rVV10 single point with independent-particle optics (70 atoms, 36 k-points, 1 k-point for the optics, 98 empty bands): 26 s on 16 vCPUs (AMD EPYC).", "Together these used 48 vCPU-minutes."]}}